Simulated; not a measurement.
{"molecule": "GaMe2(SMe)", "what": "The cross section and rate for the ionisation of (methanethiolato)dimethylgallium by electrons, with its polarisability, in the gas", "formula": "C3H9GaS", "ligands": {"Me": "methyl", "SMe": "methanethiolato"}, "about": "Each species is calculated as one molecule in vacuum, in its lowest form found. Molecules are chosen to fill series, and some have never been made.", "series": ["The ions of MMe2(SMe), in the gas", "The ions of Ga(SMe)X2, in the gas", "The ions of GaMe2X, in the gas", "The ions of GaMe₃₋ₙ(SMe)ₙ, in the gas"], "method": {"structure": "The lowest form found of the neutral, a singlet, from starts that the learned potential OrbMol-v2 proposed. It was relaxed in ωB97X-D3(BJ), in PySCF.", "cross_section": "The binary-encounter-Bethe (BEB) model of Kim and Rudd (Phys. Rev. A 50, 3954), a formula with no fitted constant, on the binding and kinetic energies of Hartree–Fock orbitals from PySCF 2.15.1. Those are in def2-TZVP. The level with the largest share (96%) of the orbital that ωB97X-D3(BJ)'s ion lacks is moved to ωB97M-V's vertical ionisation energy, as is any that lies above that, and the others keep Hartree–Fock's energies, which are often too deep. The rates depend strongly on those levels, so they're rougher than the peak. It's the total over all the ions that a collision gives, but leaves out excitation followed by autoionisation. Orbitals of like energies are listed together. Atoms beyond Ne have that basis uncontracted, and SBKJC core potentials, after Huo and Kim (Chem. Phys. Lett. 319, 576). Ionisation from those cores is left out.", "on_G₀W₀'s_levels": "The same sum, on ωB97X-D3(BJ)'s orbitals in that basis, with their binding energies from PySCF's G₀W₀ (density-fitted, by analytic continuation), and with no level moved. Each estimates a band of the photoelectron spectrum, without spin–orbit coupling, though beyond about 20 eV a real band often breaks up into satellites. Levels that DFT puts deeper than 40 eV only keep DFT's energies, and are marked so. A level's make-up is Löwdin's, in the free atoms' orbitals.", "dipole_and_polarisability": "ωB97M-V without its VV10 term, in PySCF, with all electrons in x2c-TZVPPall and diffuse functions. The polarisability is the electronic part alone, from the dipole in small static fields."}, "checks_against_measurements": ["On 13 measured peak cross sections of main-group molecules (etchants, CO2 and halides of Si, Ga, Ge and Sn), BEB on Hartree–Fock's levels is off by a mean of 1.54 Å² (20.6%), and it misses the limits that were set beforehand (20% in values, 50% in their differences, and 85% of those with the right sign). Its mean signed error is -9.8%, and its largest is 3.71 Å². Its differences between related molecules are 38% off, and 10 of the 11 that are clearly not zero have the right sign. On those 13, BEB on G₀W₀'s levels is off by 22.7%, and misses the limits too. On 7 more (alcohols, oxides of nitrogen and C2H2), which are too few to judge, the two are off by 12.5% and 20.6%, or 16.1% and 19.5% with a rough value for SiMe4.", "The rates, and the cross sections away from the peak, aren't checked.", "On 240 measured photoelectron bands up to 20 eV, of 50 small closed-shell molecules with no metal (matched in order), G₀W₀ is off by a mean of 0.24 eV (1.6%) and at most 1.0 eV, which passes the limit of 3% that was set beforehand. On 58 measured first bands of closed shells, many with heavy atoms, G₀W₀ is off by a mean of 0.15 eV (1.3%) and at most 0.5 eV, which passes the limit of 3% that was set beforehand. Radicals' aren't checked.", "On 16 measured polarisabilities (of hydrides, halides, three metallocenes and OsO4), ωB97M-V is off by a mean of 0.31 Å³ (3.6%), which passes the limit of 6% that was set beforehand, as do its trends. It had no case like this one, so this counts as unchecked."], "vertical_ionisation_energy_eV": {"ωB97M-V": 8.83, "PBE0-D3(BJ)": 8.73, "r²SCAN-D4": 8.72, "B2GP-PLYP-D3(BJ)": 8.8, "CCSD(T)": 8.91}, "Hartree–Fock_orbitals_[binding_eV,kinetic_eV,electrons]": [[9.4, 20.1, 2, "moved to the ionisation energy"], [10.2, 27.5, 2], [10.8, 34.1, 2], [12.8, 26.3, 2], [14.7, 26.3, 6], [14.9, 25.3, 4], [15.8, 24.7, 2], [16.1, 23.6, 2], [22.6, 25.4, 2], [25.0, 37.3, 4], [27.6, 28.2, 2], [31.7, 347.5, 10], [122.8, 166.8, 6], [178.8, 88.6, 2], [305.4, 435.9, 6]], "BEB_cross_section_Å²": {"10 eV": 0.273, "12 eV": 1.13, "15 eV": 2.66, "20 eV": 6.33, "30 eV": 11.2, "50 eV": 15.0, "70 eV": 15.6, "100 eV": 15.0, "200 eV": 11.8, "500 eV": 6.98, "1000 eV": 4.29}, "its_peak": {"eV": 70, "Å²": 15.6}, "BEB_rate_coefficient_for_Maxwellian_electrons_m³_per_s": {"kT = 2 eV": {"value": 5.6e-16, "with_the_methods'_highest_and_lowest_ionisation_energies": [5.4e-16, 5.8e-16]}, "kT = 3 eV": {"value": 4e-15, "with_the_methods'_highest_and_lowest_ionisation_energies": [3.9e-15, 4.1e-15]}, "kT = 5 eV": {"value": 2.4e-14, "with_the_methods'_highest_and_lowest_ionisation_energies": [2.3e-14, 2.4e-14]}, "kT = 10 eV": {"value": 1.2e-13, "with_the_methods'_highest_and_lowest_ionisation_energies": [1.1e-13, 1.2e-13]}}, "on_G₀W₀'s_levels": {"G₀W₀_levels_[binding_eV,kinetic_eV,electrons,make-up]": [[9.0, 21.1, 2, "85% S 3p"], [9.7, 29.5, 2, "62% S 3p, 20% C 2p"], [10.2, 36.5, 2, "70% C 2p"], [12.2, 27.4, 2, "38% C 2p, 38% S 3p"], [14.0, 26.9, 10, "57% C 2p, 33% H 1s"], [14.9, 24.4, 4, "53% C 2p, 27% H 1s"], [19.8, 30.7, 2, "37% S 3s"], [22.0, 48.3, 4, "48% C 2s, 36% H 1s"], [23.9, 79.1, 2, "31% C 2s, 23% S 3s"], [25.7, 333.5, 10, "94% Ga 3d"], [105.0, 165.6, 6, "100% Ga 3p", "DFT's"], [155.8, 87.9, 2, "99% Ga 3s", "DFT's"], [279.5, 435.5, 6, "99% C 1s", "DFT's"]], "BEB_cross_section_Å²": {"10 eV": 0.261, "12 eV": 1.22, "15 eV": 3.11, "20 eV": 7.14, "30 eV": 12.5, "50 eV": 16.4, "70 eV": 17.0, "100 eV": 16.3, "200 eV": 12.8, "500 eV": 7.62, "1000 eV": 4.69}, "its_peak": {"eV": 68, "Å²": 17.0}, "BEB_rate_coefficient_for_Maxwellian_electrons_m³_per_s": {"kT = 2 eV": 6.1e-16, "kT = 3 eV": 4.4e-15, "kT = 5 eV": 2.6e-14, "kT = 10 eV": 1.3e-13}, "agreement": "Its first level, at 9.01 eV, is 2% above ωB97M-V's vertical ionisation energy. Its peak is 9% above that on Hartree–Fock's levels, and its rate at kT = 3 eV is 12% above theirs."}, "in_ωB97M-V": {"dipole_moment_D": 1.8, "mean_polarisability_Å³": 13.5}, "atoms_in_ωB97X-D3(BJ)_Å": "Ga 0.000 0.000 0.000; C -1.534 0.480 1.121; H -1.282 1.330 1.774; H -2.383 0.794 0.492; H -1.861 -0.360 1.751; C 0.943 1.167 -1.266; H 0.503 2.175 -1.306; H 2.004 1.264 -0.981; H 0.919 0.737 -2.280; C 2.111 -2.088 -0.994; S 0.732 -2.062 0.188; H 2.559 -3.090 -0.963; H 2.882 -1.352 -0.729; H 1.764 -1.893 -2.018", "run_times": ["ωB97X-D3(BJ) relaxations of a neutral species, with its vibrations, and its single points in four functionals and with spin–orbit coupling, and its ions at that structure, its Hartree–Fock orbitals and its dipole in small fields, in PySCF (14 atoms): 443 s on 8 vCPUs (Intel Xeon).", "ωB97X-D3(BJ) single points of a neutral and its cation, with the neutral's Hartree–Fock orbitals and G0W0 levels, in PySCF (14 atoms): 110 s on 4 vCPUs (AMD EPYC)."]}